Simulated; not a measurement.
{"formula": "Sr3SiO5", "space_group": "I4/mcm", "property": "dielectric response", "method": {"name": "r²SCAN perturbation theory, at 0 K", "program": "dft", "known_error": "In our tests against measurements, in r²SCAN, electronic permittivities of main-group and closed-shell compounds were typically 4% too high (65 crystals), and static ones under 20 were 4% off (85, mostly measured at room temperature)."}, "notes": ["The indices and the reflectance, at normal incidence, hold well below the gap and above the vibrations, and the polarisability is by Clausius and Mossotti's relation. A single permittivity is a mean over directions, and the single index and the reflectance follow from the mean electronic permittivity. The principal indices are listed lowest first, and the birefringence is their spread.", "Tensors have x along a and y in the plane of a and b, and a Born tensor is that of the atom at its site's listed position, with a row for each direction of the field. An element's sites are numbered in the structure's order.", "The listed frequencies are harmonic, at Γ and transverse, with each degenerate set given once. Stability away from Γ wasn't calculated.", "The remaining notes are on the crystal's structure and ground state.", "The gap in r²SCAN is typically 20 to 30% too narrow, by our tests."], "structure": {"cell": {"a": 6.868, "c": 10.816}, "sites": [["Sr", "4a", 0, 0, 0.25], ["Sr", "8h", 0.1817, 0.6817, 0], ["Si", "4b", 0, 0.5, 0.25], ["O", "4c", 0, 0, 0], ["O", "16l", 0.1331, 0.6331, 0.3421]], "relaxed_in": "r²SCAN", "starting_structure": "a calculated one from the Materials Project"}, "values": {"static_permittivity": 18.9, "electronic_permittivity": 3.26, "ionic_permittivity": 15.6, "refractive_index": 1.81, "principal_refractive_indices": [1.805, 1.807, 1.807], "birefringence": 0.002, "reflectance_below_the_gap": 0.083, "electronic_polarisability_Å3_per_formula_unit": 13.1, "static_permittivity_tensor": [[16.6, 0, 0], [0, 16.6, 0], [0, 0, 23.5]], "electronic_permittivity_tensor": [[3.26, 0, 0], [0, 3.26, 0], [0, 0, 3.26]], "born_charges_e": [{"site": "Sr1", "mean": 2.51, "tensor": [[2.45, 0, 0], [0, 2.45, 0], [0, 0, 2.61]]}, {"site": "Sr2", "mean": 2.48, "tensor": [[2.55, -0.05, 0], [-0.05, 2.55, 0], [0, 0, 2.36]]}, {"site": "Si", "mean": 2.86, "tensor": [[2.69, 0, 0], [0, 2.69, 0], [0, 0, 3.2]]}, {"site": "O1", "mean": -2.36, "tensor": [[-2.42, 0.13, 0], [-0.13, -2.42, 0], [0, 0, -2.24]]}, {"site": "O2", "mean": -1.99, "tensor": [[-1.95, -0.23, -0.32], [-0.23, -1.95, -0.32], [-0.32, -0.32, -2.07]]}], "infrared_active_frequencies_cm-1": [94, 95, 119, 165, 182, 207, 234, 327, 380, 504, 514, 910, 938], "permittivity_that_each_adds": [2.06, 4.82, 0.96, 3.19, 1.55, 1.3, 0.45, 0.7, 0.08, 0.1, 0.04, 0.23, 0.14], "other_optical_frequencies_cm-1": [60, 76, 110, 118, 125, 125, 140, 147, 174, 182, 213, 218, 247, 253, 315, 350, 394, 427, 500, 540, 853, 856, 912, 943], "highest_polar_longitudinal_frequency_cm-1": 1005}, "measured": ["Measured on Sr3SiO5 (P4/ncc): refractive index 1.795 (at 589 nm, greatest principal value)."], "ground_state": {"method": "r²SCAN", "program": "dft", "energy_above_hull_meV_per_atom": 11, "magnetic_order": "none"}, "notes_on_the_results": {"notes": ["Of the 15.6 that the ions add to the mean permittivity, 4.82 comes from the vibration at 95 cm⁻¹ (kinetic energy 68% Sr and 29% O), 3.19 from that at 165 cm⁻¹ (52% Sr, 37% O and 11% Si) and 2.06 from that at 94 cm⁻¹ (70% Sr and 29% O). The polar vibrations' mean frequency, weighted by what each adds and taken over inverse squares, is 123 cm⁻¹.", "The lowest optical vibration's kinetic energy is 76% Sr and 24% O, and the highest one's 55% O and 45% Si.", "The structure's symmetry forbids piezoelectricity.", "The remaining notes are on the crystal's structure and ground state.", "Another structure of this formula, a measured one (COD 4001112) in space group P4/ncc, lies 5 meV per atom below the crystal."]}, "run_times": {"this_property": ["r²SCAN DFPT Γ-point phonons, permittivity and Born charges with their ground state (18 atoms, 75 k-points, further k-points of its own for the field's response): 4 s on one H100 GPU."]}}